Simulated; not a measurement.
{"formula": "C21H14N2O3", "space_group": "P-1", "property": "relaxed structure and formation energy", "method": {"name": "r²SCAN+rVV10", "program": "dft", "known_error": "On molecular and organic crystals with hydrogen in our tests, none with a Hubbard U, it put 14 formation energies 0.1 eV per atom below their measured enthalpies, and made volumes 5% too small, on average. Its competing phases and elements may have used any of our builds. Put on one zero, their energies agreed within 0.13 meV per atom in nine of ten, but about one magnetic run in fifty ended in another state."}, "notes": ["The hull is built from a list of measured and predicted phases of these elements, in the same method. Most of those were relaxed by a learned potential and then loosely by DFT, which in a few left the potential's cell as it was.", "The formation energy leaves out zero-point energy, which matters with so much hydrogen.", "The cohesive energy is relative to free atoms, and not to free molecules.", "An organic compound can lie far above the hull and still keep, since its bonds change only over high barriers.", "The groups are judged by their atoms' distances, and leave out bonds to metals.", "A label such as C1 counts that element's sites, in the structure's order.", "The formation energy is relative to graphite, H₂ molecules, O₂ molecules and N₂ molecules.", "Our list of phases has no other structure of this formula, so none was compared."], "caution": "Some of these results are doubtful; see the notes after them.", "values": {"formation_energy_eV_per_atom": -0.097, "energy_above_hull_meV_per_atom": 235, "cohesive_energy_eV_per_atom": 5.42, "band_gap_eV": 1.8, "gap_is_direct": false, "least_direct_gap_eV": 1.87, "density_g_per_cm3": 1.51, "volume_Å3_per_atom": 9.39, "magnetic_order": "none", "covalent_groups_of_non_metals_per_formula_unit": {"C21H14N2O3": 1}, "dimensions_of_bonding": 0, "is_polar": false, "nearest_neighbours_Å": {"C–H": 1.08, "C–O": 1.22, "C–N": 1.29, "C–C": 1.38}, "neighbours": {"C1, C3, C7, C11, C16, C17, C19, C20 and C21": "1 H at 1.08 to 1.09 Å and 2 C at 1.38 to 1.40 Å (C–C–C 119 to 122°)", "C2": "2 N at 1.29 and 1.40 Å and 1 C at 1.44 Å", "C4, C5, C6, C9 and C13": "3 C at 1.38 to 1.50 Å", "C8": "2 O at 1.22 and 1.37 Å and 1 C at 1.44 Å", "C10": "1 O at 1.37 Å and 2 C at 1.39 and 1.40 Å", "C12 and C18": "2 H at 1.09 Å (106 to 109° apart), 1 N at 1.47 Å and 1 C at 1.54 Å (N–C–C 101 to 107°)", "C14": "1 H at 1.08 Å, 1 N at 1.32 Å and 1 C at 1.38 Å (N–C–C 120°)", "C15": "1 O at 1.22 Å and 2 C at 1.49 and 1.50 Å", "H1, H2, H3, H4, H5, H6, H7, H8, H9, H10, H11, H12, H13 and H14": "1 C at 1.08 to 1.09 Å", "O1": "2 C at 1.37 Å (122° apart)", "O2 and O3": "1 C at 1.22 Å", "N1": "2 C at 1.29 and 1.47 Å (108° apart)", "N2": "3 C (1 at 1.32, 1 at 1.40 and 1 at 1.47 Å)"}, "lowest_mixture_of_other_formulas": [{"formula": "C", "share_of_atoms": 0.512}, {"formula": "NH3·H2O", "space_group": "Pbca", "share_of_atoms": 0.35, "formation_energy_eV_per_atom": -0.675}, {"formula": "H2O", "space_group": "R-3", "share_of_atoms": 0.075, "formation_energy_eV_per_atom": -1.067, "structure_is_from": "the Materials Project"}, {"formula": "CH4", "space_group": "I-43m", "share_of_atoms": 0.062, "formation_energy_eV_per_atom": -0.258, "structure_is_from": "the Materials Project"}], "energy_above_that_mixture_meV_per_atom": 235}, "structure": {"cell": {"a": 5.274, "b": 9.61, "c": 14.906, "alpha": 95.46, "beta": 92.72, "gamma": 90.72}, "sites": [["C", "2i", 0.0453, 0.2292, 0.0264], ["C", "2i", 0.0189, 0.2017, 0.6409], ["C", "2i", 0.0535, 0.3211, 0.8819], ["C", "2i", 0.0959, 0.555, 0.3234], ["C", "2i", 0.0895, 0.483, 0.615], ["C", "2i", 0.1242, 0.694, 0.3091], ["C", "2i", 0.1552, 0.3164, 0.9692], ["C", "2i", 0.1428, 0.6248, 0.5982], ["C", "2i", 0.162, 0.7592, 0.1479], ["C", "2i", 0.1875, 0.3034, 0.3033], ["C", "2i", 0.1692, 0.8517, 0.0033], ["C", "2i", 0.2103, 0.0076, 0.5891], ["C", "2i", 0.2387, 0.4394, 0.281], ["C", "2i", 0.2349, 0.3811, 0.5711], ["C", "2i", 0.2787, 0.7572, 0.2404], ["C", "2i", 0.2739, 0.8451, 0.0896], ["C", "2i", 0.3233, 0.1883, 0.2698], ["C", "2i", 0.3314, 0.1271, 0.5427], ["C", "2i", 0.4361, 0.4542, 0.2225], ["C", "2i", 0.4242, 0.6588, 0.8103], ["C", "2i", 0.5208, 0.2079, 0.2142], ["H", "2i", 0.1276, 0.2236, 0.094], ["H", "2i", 0.1394, 0.387, 0.8363], ["H", "2i", 0.1352, 0.9236, 0.5405], ["H", "2i", 0.2702, 0.0864, 0.2898], ["H", "2i", 0.3217, 0.3793, 0.9927], ["H", "2i", 0.2528, 0.9207, 0.959], ["H", "2i", 0.2947, 0.1178, 0.4696], ["H", "2i", 0.2703, 0.6429, 0.8541], ["H", "2i", 0.3492, 0.9599, 0.6328], ["H", "2i", 0.3819, 0.4054, 0.5264], ["H", "2i", 0.4417, 0.9058, 0.1141], ["H", "2i", 0.3655, 0.8806, 0.8086], ["H", "2i", 0.4861, 0.5569, 0.2044], ["H", "2i", 0.4657, 0.8587, 0.4418], ["O", "2i", -0.0042, 0.7266, 0.6392], ["O", "2i", 0.3035, 0.6641, 0.5499], ["O", "2i", 0.485, 0.8126, 0.2613], ["N", "2i", 0.0089, 0.0683, 0.644], ["N", "2i", 0.1976, 0.2486, 0.5831]], "relaxed_in": "r²SCAN+rVV10", "before_relaxation": {"source": "a measured one from the Crystallography Open Database", "space_group": "P-1", "cell": {"a": 5.519, "b": 9.802, "c": 15.11, "alpha": 93.69, "beta": 92.04, "gamma": 90.79}, "sites": [["C", "2i", 0.0124, 0.228, 0.0271], ["C", "2i", 0.0361, 0.1991, 0.6442], ["C", "2i", 0.0479, 0.308, 0.8818], ["C", "2i", 0.0797, 0.5622, 0.3239], ["C", "2i", 0.0994, 0.4771, 0.6148], ["C", "2i", 0.1038, 0.6985, 0.3079], ["C", "2i", 0.1308, 0.3051, 0.9696], ["C", "2i", 0.151, 0.6172, 0.5964], ["C", "2i", 0.1576, 0.7647, 0.1473], ["C", "2i", 0.1675, 0.315, 0.3051], ["C", "2i", 0.1889, 0.845, 0.0016], ["C", "2i", 0.2199, 0.0111, 0.5931], ["C", "2i", 0.2207, 0.4484, 0.2835], ["C", "2i", 0.2378, 0.3788, 0.5724], ["C", "2i", 0.2587, 0.7612, 0.2399], ["C", "2i", 0.2757, 0.8406, 0.0881], ["C", "2i", 0.2938, 0.202, 0.2725], ["C", "2i", 0.332, 0.1287, 0.5454], ["C", "2i", 0.4134, 0.4625, 0.2268], ["C", "2i", 0.458, 0.648, 0.8055], ["C", "2i", 0.4822, 0.2215, 0.2175], ["H", "2i", 0.0694, 0.2257, 0.0856], ["H", "2i", 0.1315, 0.3592, 0.8427], ["H", "2i", 0.1512, 0.9421, 0.5503], ["H", "2i", 0.2514, 0.1146, 0.2876], ["H", "2i", 0.268, 0.356, 0.9893], ["H", "2i", 0.269, 0.8984, 0.9628], ["H", "2i", 0.2998, 0.1176, 0.4818], ["H", "2i", 0.3305, 0.6351, 0.8428], ["H", "2i", 0.3427, 0.969, 0.6294], ["H", "2i", 0.3559, 0.405, 0.5341], ["H", "2i", 0.4159, 0.8896, 0.1067], ["H", "2i", 0.4303, 0.853, 0.8044], ["H", "2i", 0.4557, 0.5493, 0.2104], ["H", "2i", 0.4943, 0.8636, 0.4426], ["O", "2i", 0.0129, 0.7164, 0.6377], ["O", "2i", 0.3027, 0.6569, 0.5479], ["O", "2i", 0.4549, 0.813, 0.261], ["N", "2i", 0.0287, 0.0692, 0.6493], ["N", "2i", 0.2049, 0.2476, 0.5853]]}}, "measured": ["Measured at 298 K: a = 5.519 Å, b = 9.802 Å, c = 15.110 Å, α = 93.69°, β = 92.04° and γ = 90.79° (Yu et al., RSC Advances, 2014; COD 7239426). The relaxed volume is 7.8% smaller. In the measured cell, the relaxed fractional coordinates put every atom but H within 0.26 Å of its measured place, and every H within 0.46 Å. A measured place of H is often rough, above all where it was found with X-rays, which hardly see H and put it too near the atom that it is bonded to."], "notes_on_the_results": {"notes": ["DFT reaches this structure both by itself and after a learned potential has taken the relaxation's first steps. No distortion of lower symmetry was looked for, except any that an order of spins or orbitals brings, so the crystal may be unstable against one.", "Its volume ends 8% smaller than in the measured structure from which it began. The calculation leaves out thermal and zero-point expansion.", "The strongest bonds, judged by their lengths, form separate C₂₁H₁₄O₃N₂ groups, and the shortest contact between those is H–O at 2.13 Å. Between atoms other than H it is O–N at 2.91 Å.", "No moments survive from a start with parallel spins.", "The band gap is indirect, from the zone-boundary point k = (0.5, 0.5, −0.5) to Γ. The least direct gap lies at Γ. Here k is in the reciprocal axes of the conventional cell.", "In our tests on crystals of molecules, so narrow a gap in r²SCAN+rVV10 was typically 25 to 40% narrower than HSE06's, which may itself be too narrow."]}, "run_times": {"relaxation_and_ground_state": ["The learned potential PET-MAD, first guess at the structure, which DFT may not use (80 atoms): 68 s on 4 vCPUs (AMD EPYC).", "r²SCAN+rVV10 single point, 2 runs (80 atoms, 12 k-points, spin-polarised): 10 to 29 s each on 16 vCPUs.", "r²SCAN+rVV10 relaxation, 4 runs (80 atoms): from 19 s (16 k-points, 2 steps) to 49 s (12 k-points, 17 steps) on 16 vCPUs, summing to 2.1 min.", "r²SCAN+rVV10 single point with band energies, 2 runs (80 atoms, 16 k-points): 18 s (bands at 81 k-points) and 47 s (bands at 74 k-points) on 16 vCPUs.", "Together these used 67 vCPU-minutes."]}}